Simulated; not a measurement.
{"formula": "ScRuGa", "space_group": "Imma", "property": "magnetic ground state among collinear orders", "method": {"name": "r²SCAN", "program": "dft", "known_error": "On metals with no moment on V to Ni or in an f shell in our tests, it told rightly whether a magnet has a net moment or is an antiferromagnet in 4 of 7, gave moments to 7 of 18 that have no magnetic order, and made weak magnets' moments several times too large. Its competing phases and elements may have used any of our builds. Put on one zero, their energies agreed within 0.13 meV per atom in nine of ten, but about one magnetic run in fifty ended in another state."}, "notes": ["The moments are spins alone, and a site's is that within a sphere whose radius is about 0.4 of its atom's shortest bond."], "caution": "Some of these results are doubtful; see the notes after them.", "values": {"magnetic_order": "antiferromagnetic", "kind_of_order_is_decided_in_this_method": false, "net_moment_μB_per_formula_unit": 0.0, "site_moments_μB": {"Sc": [0.03, -0.03], "Ru": [0.31, -0.31]}, "list_of_orders": [{"order": "the ground state's order (spins opposed in half of the Ru–Ru pairs at 4.32 Å)", "energy_meV_per_magnetic_atom": -3.4}, {"order": "spins opposed in all of the Ru–Ru pairs at 4.32 Å", "energy_meV_per_magnetic_atom": -3.1}, {"order": "parallel spins", "energy_meV_per_magnetic_atom": 0}, {"order": "no moments", "energy_meV_per_magnetic_atom": 6.7}]}, "structure": {"cell": {"a": 5.212, "b": 5.469, "c": 6.896}, "sites": [["Sc", "4e", 0, 0.25, 0.6395], ["Ru", "4a", 0, 0, 0], ["Ga", "4c", 0.25, 0.25, 0.25]], "relaxed_in": "r²SCAN", "starting_structure": "a calculated one from the Alexandria database"}, "ground_state": {"method": "r²SCAN", "program": "dft", "energy_above_hull_meV_per_atom": 37}, "notes_on_the_results": {"notes": ["By their coarse meshes of k-points, the list's energies can be several meV off.", "The crystal lies 37 meV per atom above another structure of this formula, one built by analogy with a form of ScRuSi, in space group P-62m.", "The magnetic order is undecided, since the lowest states are too close to rank with confidence. The values are for one of them. Spins are parallel out to 2.73 Å, and opposed in half of the Ru–Ru pairs at 4.32 Å and in half at 5.11 Å. The spins form alternating (101) layers, 4.2 Å apart. DFT often gives a metal weak moments that the real one lacks, so this one's may not be real.", "This is the lowest state found from nine collinear starts. The list's distances and energies, per Ru, are from rougher runs with fewer k-points, on the structure relaxed from parallel spins. With the full k-points, and relaxed only where that promised a gain, this state lies 1.5 meV per Ru below parallel spins. Relaxing this order promised next to no gain, so its structure is the one to which the parallel start relaxed.", "The ground state leaves out spin–orbit coupling, which is strong on Ru, and can change or remove the moments, and with them the order and any gap."]}}